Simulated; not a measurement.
{"formula": "Yb(SeO3)Cl", "space_group": "Pnma", "property": "band gap and magnetic moments under pressure", "method": {"name": "r²SCAN, from cells of slightly less and more volume with the shape and atoms relaxed, at 0 K", "program": "dft", "known_error": "In our tests of r²SCAN on nine mostly stiff crystals without moments, the gap's dE/d ln V was on average 1.0 eV from the measured one and its dE/dP 7 meV per GPa, though a soft crystal's error per GPa can be many times that, and those tests say nothing of a magnet's slopes."}, "notes": ["The slopes leave out spin–orbit coupling, which can change them.", "The remaining notes are on the crystal's structure and ground state.", "r²SCAN binds trivalent Yb too weakly, by about 0.6 eV for each Yb atom beyond its usual error, and divalent YbCl₂ by 0.4, in our tests against measurement. It also puts Yb's filled 4f levels too high, which narrows the gap of a compound of divalent Yb or closes it.", "Beside the open 4f shell of trivalent Ce, Eu or Yb, the gap in r²SCAN usually opens at the 4f levels, and was 4 to 8 times too narrow in our tests on five oxides.", "r²SCAN can choose the wrong magnetic order, or give one to a crystal that really has none."], "caution": "Some of these results are doubtful; see the notes after them.", "values": {"gap_slope_with_pressure_meV_per_GPa": 16.5, "gap_slope_with_log_volume_eV": -0.62, "least_direct_gap_slope_with_log_volume_eV": -0.63, "log_moment_slope_with_log_volume": -0.02, "hydrostatic_bulk_modulus_GPa": 37.5}, "structure": {"cell": {"a": 7.223, "b": 6.862, "c": 8.682}, "sites": [["Yb", "4c", 0.1023, 0.25, 0.0402], ["Se", "4c", 0.2118, 0.25, 0.6355], ["Cl", "4c", 0.4359, 0.25, 0.1849], ["O", "4c", 0.2537, 0.25, 0.8251], ["O", "8d", 0.1386, 0.5723, 0.0707]], "relaxed_in": "r²SCAN", "starting_structure": "a calculated one from the Materials Project"}, "ground_state": {"method": "r²SCAN", "program": "dft", "energy_above_hull_meV_per_atom": 0, "band_gap_eV": 0.74, "band_gap_with_spin_orbit_eV": 0.69, "magnetic_order": "antiferromagnetic", "kind_of_order_is_decided_in_this_method": false}, "notes_on_the_results": {"notes": ["With 2% less and more volume (steps of 0.02 in ln V), and the shape and atoms relaxed, in the same magnetic order, the pressure changes by +0.81 and −0.69 GPa, which is a bulk modulus of 37.5 GPa. Each 1% of volume changes a by 0.84%, b by 0.16% and c by 0.01%.", "The r²SCAN gap changes by +12 meV when squeezed and by −13 meV when stretched, so dE/d ln V is −0.62 eV and dE/dP is 16.5 meV per GPa.", "The least direct gap changes by +12 meV when squeezed and by −13 meV when stretched, so its dE/d ln V is −0.63 eV and its dE/dP is 16.7 meV per GPa.", "The integral of the spin density's size, which is 0.17 μB per atom, changes by +0.04% when squeezed and by −0.04% when stretched, so d ln m/d ln V is −0.02.", "Its elastic constants didn't settle whether the structure is mechanically stable, and these results are for it with its symmetry kept.", "A slope of under 1 eV in the volume is within the method's error, so even its sign is unsure.", "The remaining notes are on the crystal's structure and ground state.", "The crystal's relaxation moved far from the starting structure.", "The magnetic order is undecided, since the states that were compared may fill their orbitals differently.", "In its magnetic order, a distortion strains the crystal by up to 0.7% and shifts atoms by up to 0.04 Å, which is averaged out in the structure that is given."]}, "run_times": {"this_property": ["r²SCAN relaxation in a fixed cell, with its SCF unconverged, 6 runs (48 atoms, 48 k-points, spin-polarised): 7.1 to 17 min each on 16 vCPUs, summing to 62 min.", "r²SCAN relaxation in a fixed cell, 6 runs (48 atoms, 48 k-points, spin-polarised): from 18 min (3 steps) to 66 min (6 steps) on 32 vCPUs, summing to 4.1 h.", "r²SCAN relaxation in a fixed cell, 3 runs (48 atoms, 48 k-points, spin-polarised): from 13 min (4 steps) to 46 min (6 steps) on 16 vCPUs, summing to 89 min.", "r²SCAN single point with band energies, 3 runs (48 atoms, 48 k-points, spin-polarised): from 73 s to 93 s (both of those: bands at 24 k-points) on 16 vCPUs (AMD EPYC), summing to 4.2 min.", "Together these used 173 vCPU-hours."]}}